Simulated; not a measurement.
{"series": "Permittivity and gap: perovskite ATiO₃ with 1 La for A and 1 Sc for Ti in 8 formula units, with its cations in a quasi-random order, stress-free", "what_changes": "A", "about": "These values are gathered from the members' own records, and the series may have further members that aren't given here. A pair of members is compared in the methods that have both. The methods disagree on it if two put it in opposite orders, each by more than any stated margin, and it's otherwise too close to tell if one is within that margin. Signs are counted likewise. A percentage is null where the mean size is within the margin. Agreement between methods doesn't show that they're right.", "quantities": [{"quantity": "1000 over the mean static permittivity", "methods_and_checks": [{"for": ["Ba"], "about": "DFT in VASP at 0 K, in small ordered cells, from structures that the learned potential PET-MAD proposed. Each functional has its own relaxations. A ferroelectric cell's permittivity is that of one frozen domain. So a dopant or strain that makes it more polar can lower it here, and yet raise it at room temperature, by bringing the Curie point nearer. No such permittivity has a check against measurements. Of the checks against measurements that bear on such cells, r²SCAN+rVV10 passed 2 and missed 3, as the members' records say. It missed the check of changes with doping and alloying. A doped cell is one arrangement in one shape of cell, either of which can decide the sign of a change."}, {"for": ["Ca"], "about": "DFT in VASP at 0 K, in small ordered cells, from structures that the learned potential PET-MAD proposed. Each functional has its own relaxations. A ferroelectric cell's permittivity is that of one frozen domain. So a dopant or strain that makes it more polar can lower it here, and yet raise it at room temperature, by bringing the Curie point nearer. No such permittivity has a check against measurements. Of the checks against measurements that bear on such cells, r²SCAN+rVV10 passed 2 and missed 3, as the members' records say. It missed the check of changes with doping and alloying. A doped cell is one arrangement in one shape of cell, either of which can decide the sign of a change. Undoped CaTiO₃'s permittivity in r²SCAN+rVV10 is about 290 to 590 along its axes, against a measured 170 at room temperature (quoted by Železný and others)."}, {"for": ["Sr"], "about": "DFT in VASP at 0 K, in small ordered cells, from structures that the learned potential PET-MAD proposed. Each functional has its own relaxations. A ferroelectric cell's permittivity is that of one frozen domain. So a dopant or strain that makes it more polar can lower it here, and yet raise it at room temperature, by bringing the Curie point nearer. No such permittivity has a check against measurements. Of the checks against measurements that bear on such cells, r²SCAN+rVV10 passed 2 and missed 3, as the members' records say. It missed the check of changes with doping and alloying. A doped cell is one arrangement in one shape of cell, either of which can decide the sign of a change. Undoped SrTiO₃ is slightly ferroelectric here in r²SCAN+rVV10 and PBEsol, but not in the LDA, so a change that undoes this can raise its permittivity. The real crystal isn't polar even when cold, because of its ions' quantum motion, which is left out here."}], "agreement": {"margin": 0.4, "all methods": {"on_each_pair's_order": {"agree": 3, "disagree": 0}}}}, {"quantity": "the permittivity between fields of ±1 MV/cm along the most polarisable axis", "methods_and_checks": ["DFT in VASP at 0 K, in small ordered cells, from structures that the learned potential PET-MAD proposed. Each functional has its own relaxations. Of the checks against measurements that bear on such cells, r²SCAN+rVV10 passed none and missed 1, as the members' records say. A doped cell is one arrangement in one shape of cell, either of which can decide the sign of a change."], "agreement": {"margin": 5.7, "all methods": {"on_each_pair's_order": {"agree": 1, "disagree": 2}}}}, {"quantity": "the gap, in eV", "methods_and_checks": ["DFT in VASP at 0 K, in small ordered cells, from structures that the learned potential PET-MAD proposed. Each functional has its own relaxations, but for the hybrids and any G₀W₀, which are on the r²SCAN+rVV10 structures. Of the checks against measurements that bear on such cells, HSE06 passed 1 and missed none, as the members' records say. A doped cell is one arrangement in one shape of cell, either of which can decide the sign of a change."], "agreement": {"margin": 0.02, "all methods": {"on_each_pair's_order": {"agree": 2, "disagree": 1}}}}]}